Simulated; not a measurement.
{"formula": "ErMgSn", "space_group": "I4/mmm", "property": "orbital make-up of the electronic states", "method": {"name": "r²SCAN, with Löwdin's projections of the states", "program": "our DFT code", "known_error": "In our tests on 61 crystals, our DFT code and VASP agreed within 0.05 eV on a centre and 1 point on a share nine times in ten, but another choice of orbitals often changes a share by 10 to 60% of itself, and typically moves a centre by 0.1 eV, or by 0.3 for an early metal's d and 0.7 for a metal's p."}, "notes": ["Our DFT code projects the states on free atoms' orbitals, made orthogonal by Löwdin's method, and our own script averages over energy, so counts and shares are approximate.", "A shell's centre is the mean energy of the middle 80% of its filled states, over all its element's atoms, and its marks are the means around their 10% and 90% points. Its count includes its share of the bonds, so a formally empty shell has one too.", "Energies are from the Fermi level, and states are counted down to −17 eV. A shell may have gaps between its marks, so its centre is a mean and needn't be a level. Weight in a distant band can pull a mark far out, and the centre too.", "Densities of states are of both spins, and are converged to about 5%, except beside narrow peaks and in dips. Those at the Fermi level are averaged over about 0.1 eV, so beside a steep edge they take in its tail.", "The rest of the states lies in shells that aren't named, such as most elements' outer s, or in no orbital, as between the atoms. Most metals' empty p shells aren't projected on, so their neighbours' counts and shares take in part of that weight.", "The d shell of Er is wide enough to take in part of the neighbours' states, so its weight in the filled states and at the Fermi level can be too high.", "These states are calculated without spin–orbit coupling, which would split Sn 5p.", "The remaining notes are on the crystal's structure and ground state.", "Er is calculated as trivalent, with its 4f electrons held in the core, so their moment and levels are left out. Its PAW file is pslibrary's, regenerated with an added f projector that was set by agreement with VASP.", "The ground state's values with spin–orbit coupling are our DFT code's without it, plus the changes that VASP finds in r²SCAN, since our DFT code can't add it with our PAW files that hold 4f electrons in the core."], "caution": "The crystal's structure or ground state is in some doubt; see the notes after the results.", "values": {"filled_shells": {"Er 5d": {"electrons_per_atom": 2.2, "centre_eV": -1.85, "lower_mark_eV": -5.9, "upper_mark_eV": -0.4}, "Sn 5s": {"electrons_per_atom": 1.4, "centre_eV": -7.56, "lower_mark_eV": -8.5, "upper_mark_eV": -4.8}, "Sn 5p": {"electrons_per_atom": 3.6, "centre_eV": -2.21, "lower_mark_eV": -4.2, "upper_mark_eV": -0.8}}, "states_at_the_fermi_level_per_eV_per_atom": 0.31, "mean_states_per_eV_per_atom_in_ranges_from_the_fermi_level": {"−1.5 to 0 eV": 0.6, "−0.3 to 0 eV": 0.3, "0 to 0.3 eV": 0.32, "0 to 1.5 eV": 0.34}, "shares_at_the_fermi_level_percent": {"Er 5d": 60, "Sn 5p": 23, "Sn 5s": 1, "the rest": 15}, "states_at_the_fermi_level_per_eV_per_atom_of_its_element": {"Er 5d": 0.56, "Sn 5s": 0.01, "Sn 5p": 0.22}}, "structure": {"cell": {"a": 4.354, "c": 15.756}, "sites": [["Er", "4e", 0, 0, 0.1666], ["Mg", "4c", 0, 0.5, 0], ["Sn", "4e", 0, 0, 0.363]], "relaxed_in": "r²SCAN", "starting_structure": "a calculated one from the Materials Project"}, "ground_state": {"method": "r²SCAN", "program": "our DFT code", "energy_above_hull_meV_per_atom": 0, "magnetic_order_without_4f_moments": "none"}, "notes_on_the_results": {"notes": ["Within 1.5 eV of the Fermi level the density of states, per eV and atom and averaged over about 0.1 eV, is highest (0.93) at −1.25 eV. It stays above half of that from −2.33 to −0.58 eV. Within 1.5 eV of the Fermi level it is lowest (0.25) at +0.50 eV.", "The remaining notes are on the crystal's structure and ground state.", "Learned potentials relaxed some other structures of this formula and put them higher, and DFT didn't calculate them, so one may still be lower."]}, "run_times": {"this_property": ["Our DFT code, r²SCAN single point with density of states (6 atoms, 9×9×9 k-mesh, 16×16×16 k-mesh for the density of states): 13 s on 16 vCPUs (AMD EPYC)."]}}